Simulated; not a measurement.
{"formula": "Fe3Ge", "space_group": "Pm-3m", "property": "relaxed structure and formation energy", "method": {"name": "r²SCAN", "program": "dft", "known_error": "On magnetic metals in our tests, it missed measured formation enthalpies by 0.08 eV per atom and volumes by 2% on average. Its competing phases and elements may have used one too. Put on one zero, their energies agreed within 0.13 meV per atom in nine of ten, but about one magnetic run in fifty ended in another state."}, "notes": ["A learned potential took the relaxation's first steps, and DFT finished it. No distortion of lower symmetry was looked for, except any that an order of spins or orbitals brings, so the crystal may be unstable against one.", "The hull is built from a list of measured and predicted phases of these elements, in the same method. Most of those were relaxed by a learned potential and then loosely by DFT, which in a few left the potential's cell as it was.", "In our tests the cohesive energies of 22 transition metals missed by 0.4 eV per atom on average, and a compound carries its elements' errors in proportion.", "The states at the Fermi level are averaged over about 0.1 eV.", "The formation energy is relative to ferromagnetic bcc Fe and diamond Ge.", "r²SCAN puts the magnetic metals Cr, Fe and Co too low in energy beside many of their compounds, so one that has been made can seem unstable, most of all where that element is among its competing phases. In our tests, the formation energies of CoSb, Co₂P, Zr₂Co, HfCo₂, FeGe, FeSi and Cr₃Si lay about 0.1 to 0.2 eV per atom above measured ones, but those of Pt's alloys with Cr or Fe (CrPt₃, FePt, FePt₃ and Fe₃Pt) lay about as far below.", "r²SCAN can give a metal moments that are too large, or that the real one lacks, and can choose the wrong order."], "caution": "Some of these results are doubtful; see the notes after them.", "values": {"formation_energy_eV_per_atom": -0.076, "energy_above_hull_meV_per_atom": 0, "cohesive_energy_eV_per_atom": 4.54, "band_gap_eV": 0.0, "states_at_fermi_level_per_eV_per_atom": 0.35, "unenhanced_sommerfeld_coefficient_mJ_per_K2_per_mol_of_atoms": 0.82, "density_g_per_cm3": 8.11, "volume_Å3_per_atom": 12.29, "magnetic_order": "ferromagnetic", "kind_of_order_is_decided_in_this_method": true, "net_moment_μB_per_formula_unit": 7.79, "dimensions_of_bonding": 3, "is_polar": false, "nearest_neighbours_Å": {"Fe–Fe": 2.59, "Fe–Ge": 2.59}, "neighbours": {"Fe": "8 Fe at 2.59 Å and 4 Ge at 2.59 Å [cuboctahedron]", "Ge": "12 Fe at 2.59 Å [cuboctahedron]"}, "shortest_distances_of_other_pairs_Å": {"Ge–Ge": 3.66}, "lowest_mixture_of_other_formulas": [{"formula": "Fe4Ge", "space_group": "P-1", "share_of_atoms": 0.938, "formation_energy_eV_per_atom": -0.062, "structure_is_by_analogy": true}, {"formula": "Ge", "share_of_atoms": 0.062}], "energy_above_that_mixture_meV_per_atom": -17}, "measured": ["The measured magnetic order is ferromagnetic, by magnetisation and Mössbauer spectroscopy (Drijver et al., Journal of Physics F: Metal Physics, 1976).", "The measured net moment is 6.6 μB per formula unit, by magnetisation measurements (Drijver et al., Journal of Physics F: Metal Physics, 1976).", "The measured ordered moment of its Fe atoms is 2.2 μB, by magnetisation measurements (Drijver et al., Journal of Physics F: Metal Physics, 1976).", "The measured Curie temperature is 740 K, by magnetisation and Mössbauer measurements (Drijver et al., Journal of Physics F: Metal Physics, 1976).", "A real order can be non-collinear, or repeat over a longer distance than any of the few arrangements that are calculated.", "A measured moment includes the orbital part, which a calculation without spin–orbit coupling leaves out.", "An ordered moment that is measured by neutrons includes the orbital part, and in an antiferromagnet is lowered by zero-point fluctuations of the spins, while a calculated one is the spin within a sphere.", "Measured: net moment 1.65 μB/atom (by magnetisation measurements).", "Measured: saturation moment per atom 1.65 μB (cubic).", "Measured: saturation moment per atom 1.65 μB (cubic L1_2 (ε1), 0 K).", "Measured on Fe3Ge (P63/mmc): volume 12.21 Å³/atom (diffraction)."], "structure": {"cell": {"a": 3.663}, "sites": [["Fe", "3c", 0, 0.5, 0.5], ["Ge", "1a", 0, 0, 0]], "relaxed_in": "r²SCAN", "before_relaxation": {"source": "a calculated one from the Materials Project", "space_group": "Pm-3m", "cell": {"a": 3.661}, "sites": [["Fe", "3c", 0, 0.5, 0.5], ["Ge", "1a", 0, 0, 0]]}}, "notes_on_the_results": {"notes": ["Another structure of this formula, one from the Materials Project in space group Fm-3m, lies 65 meV per atom above the crystal.", "Not all of this formula's structures in our list were calculated, and another may lie nearer to the crystal in energy than the one that is 65 meV per atom higher.", "The relaxed crystal is itself among the listed phases, one from the Materials Project, and the Materials Project or the COD lists a sample in its space group."]}, "run_times": {"relaxation_and_ground_state": ["r²SCAN single point, 12 runs: from 4 s (4 atoms, 1,024 k-points, spin-polarised, light settings) to 28 s (8 atoms, 968 k-points, spin-polarised) on 4 vCPUs, summing to 2.4 min.", "r²SCAN relaxation, 5 runs (spin-polarised): from 15 s (4 atoms, 4,394 k-points, 5 steps) to 39 s (16 atoms, 196 k-points, 6 steps) on 4 vCPUs, summing to 2.0 min.", "r²SCAN single point with band energies (4 atoms, 4,394 k-points, bands at 176 k-points, spin-polarised): 6 s on 16 vCPUs (AMD EPYC).", "Together these used 19 vCPU-minutes."]}}